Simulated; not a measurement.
{"formula": "La11Pd4Zn9", "space_group": "Cmmm", "property": "orbital make-up of the electronic states", "method": {"name": "r²SCAN, with Löwdin's projections of the states", "program": "our DFT code", "known_error": "In our tests on 61 crystals, our DFT code and VASP agreed within 0.05 eV on a centre and 1 point on a share nine times in ten, but another choice of orbitals often changes a share by 10 to 60% of itself, and typically moves a centre by 0.1 eV, or by 0.3 for an early metal's d and 0.7 for a metal's p."}, "notes": ["Our DFT code projects the states on free atoms' orbitals, made orthogonal by Löwdin's method, and our own script averages over energy, so counts and shares are approximate.", "A shell's centre is the mean energy of the middle 80% of its filled states, over all its element's atoms, and its marks are the means around their 10% and 90% points. Its count includes its share of the bonds, so a formally empty shell has one too.", "In our tests against measurement (in arXiv:1505.05245 and arXiv:2007.11150), r²SCAN put the d states of Zn and Cd 1.6 to 3.2 eV too high.", "Energies are from the Fermi level, and states are counted down to −12 eV, or −17 for La 5d and Zn 3d. A shell may have gaps between its marks, so its centre is a mean and needn't be a level. Weight in a distant band can pull a mark far out, and the centre too.", "Densities of states are of both spins, and are converged to about 5%, except beside narrow peaks and in dips. Those at the Fermi level are averaged over about 0.1 eV, so beside a steep edge they take in its tail.", "The rest of the states lies in shells that aren't named, such as most elements' outer s, or in no orbital, as between the atoms. Most metals' empty p shells aren't projected on, so their neighbours' counts and shares take in part of that weight.", "The d shell of La is wide enough to take in part of the neighbours' states, so its weight in the filled states and at the Fermi level can be too high.", "The f shell of La is empty in the free atom, so its count is mixed in from other states, and its weight in the filled states and at the Fermi level depends much on the projection."], "structure": {"cell": {"a": 14.304, "b": 21.789, "c": 3.847}, "sites": [["La", "2a", 0, 0, 0], ["La", "4g", 0.2963, 0, 0], ["La", "4i", 0, 0.1673, 0], ["La", "4i", 0, 0.3722, 0], ["La", "8p", 0.2333, 0.1765, 0], ["Pd", "8q", 0.1554, 0.3981, 0.5], ["Zn", "2c", 0.5, 0, 0.5], ["Zn", "8q", 0.0992, 0.268, 0.5], ["Zn", "8q", 0.1428, 0.0721, 0.5]], "relaxed_in": "r²SCAN", "starting_structure": "a calculated one from the Alexandria database"}, "values": {"filled_shells": {"La 5d": {"electrons_per_atom": 2.5, "centre_eV": -1.76, "lower_mark_eV": -4.5, "upper_mark_eV": -0.2}, "La 4f": {"electrons_per_atom": 0.2, "centre_eV": -1.4, "lower_mark_eV": -4.1, "upper_mark_eV": -0.1}, "Pd 4d": {"electrons_per_atom": 9.2, "centre_eV": -3.55, "lower_mark_eV": -4.3, "upper_mark_eV": -2.9}, "Zn 3d": {"electrons_per_atom": 9.9, "centre_eV": -7.11, "lower_mark_eV": -7.2, "upper_mark_eV": -7.0}}, "states_at_the_fermi_level_per_eV_per_atom": 0.76, "mean_states_per_eV_per_atom_in_ranges_from_the_fermi_level": {"−1.5 to 0 eV": 0.66, "−0.3 to 0 eV": 0.76, "0 to 0.3 eV": 0.8, "0 to 1.5 eV": 0.87}, "shares_at_the_fermi_level_percent": {"La 5d": 66, "La 4f": 8, "Pd 4d": 2, "Zn 3d": 1, "the rest": 23}, "states_at_the_fermi_level_per_eV_per_atom_of_its_element": {"La 5d": 1.09, "La 4f": 0.13, "Pd 4d": 0.092, "Zn 3d": 0.012}}, "ground_state": {"method": "r²SCAN", "program": "our DFT code", "energy_above_hull_meV_per_atom": 18, "magnetic_order": "none"}, "notes_on_the_results": {"notes": ["Within 1.5 eV of the Fermi level the density of states, per eV and atom and averaged over about 0.1 eV, is highest (1.40) at the upper end of that range. Within 1.5 eV of the Fermi level it is lowest (0.29) at the lower end of that range."]}, "run_times": {"this_property": ["Our DFT code, r²SCAN single point with density of states (24 atoms, 81 k-points, 612-point k-mesh for the density of states): 3.0 min on 16 vCPUs (Intel Xeon)."]}}